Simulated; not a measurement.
{"formula": "MgCoSn2V3(PO4)6", "space_group": "P1", "property": "refractive index and optical absorption", "method": {"name": "r²SCAN+U by independent particles, moved to HSE06's gap, without excitons, local fields, phonons or spin–orbit coupling", "program": "dft", "known_error": "We have no test on magnets, and in our tests on 54 other crystals with direct gaps over 1.2 eV, it missed the refractive index measured below the gap by 3% on average."}, "notes": ["HSE06 can hold up moments and open a false gap in a compound that is really a metal, as many with one d electron or a mixed valence are.", "The onsets share the error of HSE06's gap. In our tests on 44 magnetic insulators of 3d metals, HSE06 missed the measured gap, mostly an edge of absorption, by 0.7 eV on average, and was usually too wide.", "Coordinates of k are in the reciprocal axes of the conventional cell.", "The remaining notes are on the crystal's structure and ground state.", "In our tests on oxides, the gap in r²SCAN with a U missed measured ones by 0.5 eV on average, and was about as often too wide as too narrow.", "r²SCAN+U can choose the wrong magnetic order, or give one to a crystal that really has none."], "caution": "Some of these results are doubtful; see the notes after them.", "values": {"refractive_index_at_long_wavelengths": 1.87, "electronic_permittivity": 3.51, "refractive_index_at_589_nm": 1.66, "refractive_index_at_589_nm_by_polarisation": {"at 10° from a": 1.67, "at 44° from c": 1.63, "at 53° from c": 1.9}, "birefringence_at_long_wavelengths": 0.112, "birefringence_at_589_nm": 0.278, "abbe_number": null, "onset_of_direct_absorption_at_1_per_μm_eV": 1.85, "onset_above_band_gap_eV": 0.01, "onset_of_direct_absorption_at_10_per_μm_eV": 1.98, "direct_absorption_at_589_nm_per_μm": 18, "efficiency_of_an_ideal_solar_cell_0.5_μm_thick_by_direct_absorption_percent": 16.6}, "structure": {"cell": {"a": 8.268, "b": 8.467, "c": 9.086, "alpha": 63.09, "beta": 63.16, "gamma": 60.19}, "sites": [["Mg", "1a", 0.0087, 0.0056, -0.0039], ["Co", "1a", 0.9908, 0.7283, 0.8696], ["Sn", "1a", 0.4576, 0.0696, 0.8108], ["Sn", "1a", 0.8392, 0.5898, 0.2784], ["V", "1a", 0.1865, 0.9074, 0.2974], ["V", "1a", 0.4564, 0.2366, 0.4079], ["V", "1a", 0.6693, 0.4257, 0.7908], ["P", "1a", 0.0748, 0.1135, 0.6025], ["P", "1a", 0.2838, 0.5993, 0.1099], ["P", "1a", 0.3603, 0.5355, 0.5968], ["P", "1a", 0.5697, 0.0456, 0.1007], ["P", "1a", 0.7874, 0.8242, 0.593], ["P", "1a", 0.8522, 0.3171, 0.1066], ["O", "1a", 0.0417, 0.1492, 0.1354], ["O", "1a", 0.0831, 0.9527, 0.7768], ["O", "1a", 0.1153, 0.0489, 0.4565], ["O", "1a", 0.1176, 0.59, 0.078], ["O", "1a", 0.1645, 0.5523, 0.7314], ["O", "1a", 0.2108, 0.8074, 0.1093], ["O", "1a", 0.2397, 0.1834, 0.5577], ["O", "1a", 0.2927, 0.4737, 0.2922], ["O", "1a", 0.3553, 0.6741, 0.4178], ["O", "1a", 0.4449, 0.94, 0.1373], ["O", "1a", 0.4551, 0.328, 0.5771], ["O", "1a", 0.4731, 0.5542, 0.97], ["O", "1a", 0.4971, 0.1361, 0.2389], ["O", "1a", 0.4988, 0.5532, 0.6516], ["O", "1a", 0.5718, 0.1901, 0.9183], ["O", "1a", 0.5966, 0.9826, 0.5496], ["O", "1a", 0.6838, 0.2926, 0.2716], ["O", "1a", 0.7864, 0.8986, 0.0918], ["O", "1a", 0.7829, 0.6287, 0.6572], ["O", "1a", 0.7803, 0.8779, 0.742], ["O", "1a", 0.8356, 0.2866, 0.9585], ["O", "1a", 0.8541, 0.5136, 0.065], ["O", "1a", 0.8809, 0.2782, 0.6298], ["O", "1a", 0.9576, 0.8426, 0.4304]], "relaxed_in": "r²SCAN+U (U = 2.3 eV on Co and 1 eV on V)", "starting_structure": "a calculated one from the Materials Project"}, "ground_state": {"method": "r²SCAN+U", "program": "dft", "energy_above_hull_meV_per_atom": 59, "magnetic_order": "ferrimagnetic", "kind_of_order_is_decided_in_this_method": false}, "notes_on_the_results": {"notes": ["Every transition is moved up by 1.30 eV, which makes the least direct gap 1.85 eV, as in HSE06. That is also its band gap, to within 0.02 eV.", "The transition across r²SCAN+U's least direct gap, at a point near k = (0.04, −0.25, 0.11), is forbidden or nearly so: its Kane energy 2|p|²/m is under 0.01 eV. No transition at that point up to 3.0 eV higher has a mean Kane energy of 1 eV.", "Some polarisation reaches 1 per μm at 1.85 eV, and at 1.96 eV all of them do, a spread of 0.11 eV. The first polarisation lies at 30° from b and the last at 54° from b, 84° apart.", "Up to 9 eV, the mean ε₂, smoothed by 0.1 eV, has peaks of 1.9 at 2.1 eV, 0.40 at 3.3 eV, 2.7 at 7.1 eV and 3.5 at 8.4 eV.", "Light of 589 nm lies above the direct gap, so the index there is the real part of a complex one, which we haven't tested and which can change fast with the wavelength. The mean index doesn't rise from 656 nm to 486, where it is 2.14 and 1.80, so it has no Abbe number.", "Sunlight (AM1.5G) offers 18.6 mA/cm² above the band gap of 1.84 eV, of which a film 500 nm thick on a mirror, with no reflection at its front, absorbs 11.8. With only the radiative loss of a perfect absorber with that gap, a film's efficiency would be 16.6%. That is as uncertain as the absorption near the edge.", "The shift exceeds the gap that it corrects, so the strength of the absorption near the edge is uncertain. Where that absorption is strong, the index is uncertain too, even at long wavelengths. In a magnet one shift for all transitions is crude, and those within an ion's own shell, which colour many such crystals, are missing.", "The remaining notes are on the crystal's structure and ground state.", "The magnetic order is undecided, since the lowest states are too close to rank with confidence."]}, "run_times": {"this_property": ["HSE06 single point with band energies (37 atoms, 3×3×3 k-mesh, bands at 8 k-points, spin-polarised): 3.0 min on 32 vCPUs (AMD EPYC).", "r²SCAN+U single point with independent-particle optics (37 atoms, 80 k-points, 40-point k-mesh for the optics, 259 bands, k·p interpolation between the k-points, spin-polarised): 4.2 min on 16 vCPUs (AMD EPYC).", "r²SCAN+U single point with independent-particle optics (37 atoms, 80 k-points, 1 k-point for the optics, 67 empty bands, spin-polarised): 6.2 min on 16 vCPUs (AMD EPYC).", "Together these used 4.4 vCPU-hours."]}}